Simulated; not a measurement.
{"formula": "SnF2", "space_group": "P2_12_12_1", "property": "surface energy and band edges", "of": {"face": "(0 0 1)", "termination": "F, with Sn at 1.38 Å beneath it as cut"}, "method": {"name": "r²SCAN on a slab, with HSE06 for the band edges that are marked so", "program": "dft", "known_error": "In our tests on ten faces, ionisation energies were on average 0.4 eV off in HSE06 and 0.8 in r²SCAN, and up to 1.1 and 1.7 too low (MgO), and seven faces' affinities 0.3 and 0.4 eV off on average, and up to 0.9 and 1.2; the surface energy is untested."}, "notes": ["The cut isn't flat, but goes round some atoms.", "The cut breaks 7.8 Sn–F (2.30 Å) bonds per nm², for the two new faces together.", "The slab is bare and stoichiometric. A learned potential (PET-OMat) chose its cut and starting positions, from which r²SCAN relaxed it, with its middle held. A reconstruction may have been missed.", "The values leave out spin–orbit coupling.", "The remaining notes are on the crystal's structure and ground state.", "A real form can lie above another if it is made at high pressure or temperature. DFT can also misrank two forms, as r²SCAN puts rutile above anatase, and hcp Co above bcc.", "The gap of a halide in r²SCAN is typically 25 to 35% too narrow, by our tests."], "caution": "Some of these results are doubtful; see the notes after them.", "structure": {"cell": {"a": 4.943, "b": 5.164, "c": 8.584}, "sites": [["Sn", "4a", 0.2446, -0.0005, 0.3773], ["F", "4a", 0.0437, 0.6252, 0.4698], ["F", "4a", 0.1039, 0.2637, 0.7159]], "relaxed_in": "r²SCAN", "starting_structure": "a calculated one from the Materials Project", "slab": {"atoms": 36, "thickness_A": 25.8, "surface_cell": {"a": 4.94, "b": 5.16, "gamma": 90.0}}}, "values": {"surface_energy_J_per_m2": 0.25, "ionisation_energy_eV": 5.94, "electron_affinity_eV": 2.28, "ionisation_energy_hse06_eV": 6.25, "electron_affinity_hse06_eV": 2.04, "gap_at_face_eV": 3.66, "tensile_surface_stress_averaged_over_directions_N_per_m": 0.0, "outer_atoms_move_out_from_slab_middle_A": {"F": -0.87}}, "ground_state": {"method": "r²SCAN", "program": "dft", "energy_above_hull_meV_per_atom": 8, "magnetic_order": "none"}, "notes_on_the_results": {"notes": ["Relaxing moves F atoms by up to 1.4 Å, so the values are of a face that has rearranged, and may no longer end as it was cut.", "The remaining notes are on the crystal's structure and ground state.", "The crystal lies 8 meV per atom above another structure of this formula, one from our own calculations in space group Pbcn."]}, "run_times": {"this_property": ["The learned potential PET-OMat, first guess at the structure, which DFT may not use (12 atoms): 10 s on 4 vCPUs (Intel Xeon).", "The learned potential PET-OMat, screening and relaxations of candidate slabs, 3 runs (at most 128 atoms): from 74 s (1 face) to 5.5 min (13 faces) on 16 vCPUs, summing to 8.1 min.", "r²SCAN relaxation in a fixed cell, 7 runs (cell with vacuum): from 37 s (24 atoms, 16 k-points, 11 steps) to 1.9 min (36 atoms, 8 k-points, 15 steps) on 16 vCPUs (AMD EPYC), summing to 7.4 min.", "r²SCAN single point, 5 runs (cell with vacuum): from 22 s (36 atoms, 20 k-points) to 34 s (60 atoms, 12 k-points) on 16 vCPUs (AMD EPYC), summing to 2.2 min.", "r²SCAN single point, 7 runs: from 12 s (12 atoms, 60 k-points) to 51 s (36 atoms, 6 k-points, cell with vacuum) on 4 vCPUs (AMD EPYC), summing to 3.1 min.", "r²SCAN single point with band energies, 3 runs (cell with vacuum): from 50 s (36 atoms, 20 k-points, bands at 28 k-points) to 73 s (60 atoms, 12 k-points, bands at 18 k-points) on 16 vCPUs (AMD EPYC), summing to 3.0 min.", "r²SCAN single point with band energies, 2 runs (12 atoms, bands at 1 k-point): 8 s (24 k-points) and 9 s (32 k-points) on 4 vCPUs (AMD EPYC).", "HSE06 single point with band energies (12 atoms, 24 k-points, bands at 5 k-points): 23 s on 16 vCPUs (AMD EPYC).", "HSE06 single point, 2 runs (cell with vacuum): 2.2 min (24 atoms, 9 k-points) and 13 min (36 atoms, 6 k-points) on 16 vCPUs (AMD EPYC).", "Together these used 9.8 vCPU-hours.", "These runs were for 4 cuts of its faces together."]}}